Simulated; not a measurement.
{"formula": "Ti12GaSn3", "space_group": "Pmmm", "property": "magnetic ground state among collinear orders", "method": {"name": "r²SCAN", "program": "dft", "known_error": "On metals with no moment on V to Ni or in an f shell in our tests, it told rightly whether a magnet has a net moment or is an antiferromagnet in 4 of 7, gave moments to 7 of 18 that have no magnetic order, and made weak magnets' moments several times too large. Its competing phases and elements may have used any of our builds. Put on one zero, their energies agreed within 0.13 meV per atom in nine of ten, but about one magnetic run in fifty ended in another state."}, "notes": ["The moments are spins alone, and a site's is that within a sphere whose radius is about 0.4 of its atom's shortest bond.", "A label such as Ti1 counts that element's sites, in the structure's order.", "The values with spin–orbit coupling rest on a further run, with no atom moved and the spins started along c. All the others leave it out.", "The polarisation is averaged over about 0.1 eV.", "r²SCAN can give a metal moments that are too large, or that the real one lacks, and can choose the wrong order."], "caution": "Some of these results are doubtful; see the notes after them.", "structure": {"cell": {"a": 5.215, "b": 5.204, "c": 10.415}, "sites": [["Ti", "2i", 0.2587, 0, 0], ["Ti", "2j", 0.251, 0, 0.5], ["Ti", "2r", 0, 0.5, 0.1184], ["Ti", "2r", 0, 0.5, 0.3725], ["Ti", "4v", 0.5, 0.252, 0.2428], ["Ga", "1f", 0.5, 0.5, 0], ["Sn", "1h", 0.5, 0.5, 0.5], ["Sn", "2q", 0, 0, 0.2496]], "relaxed_in": "r²SCAN", "starting_structure": "a calculated one from the Alexandria database"}, "values": {"magnetic_order": "ferrimagnetic", "kind_of_order_is_decided_in_this_method": false, "net_moment_μB_per_formula_unit": 2.96, "magnetisation_T": 0.12, "site_moments_μB": {"Ti1": [0.78, -0.24], "Ti2": [0.87, -0.65], "Ti3": 0.48, "Ti4": -0.55, "Ti5": [0.79, -0.12], "Ga": -0.05}, "spin_polarisation_at_fermi_level_percent": 21, "with_spin_orbit": {"sizes_of_spin_moments_μB": {"Ti": {"from": 0.13, "to": 0.86}}, "net_spin_moment_μB_per_formula_unit": 2.88}, "without_it_on_the_same_k_points": {"sizes_of_spin_moments_μB": {"Ti": {"from": 0.13, "to": 0.86}}, "net_spin_moment_μB_per_formula_unit": 2.87}, "list_of_orders": [{"order": "parallel spins (0.8 μB on only 5/6 of the Ti)", "energy_meV_per_magnetic_atom": 0}, {"order": "spins opposed in all of the Ti3–Ti3 pairs at 2.44 Å, none of the Ti5–Ti5 pairs at 2.60 Å, none of the Ti2–Ti2 pairs at 2.63 Å, none of the Ti3–Ti4 pairs at 2.64 Å and none of the Ti2–Ti4 pairs at 3.21 Å", "energy_meV_per_magnetic_atom": 10.2}, {"order": "spins opposed in none of the Ti1–Ti1 pairs at 2.56 Å, all of the Ti5–Ti5 pairs at 2.60 Å and half of the Ti2–Ti2 pairs at 2.63 Å (0.5 to 0.8 μB on only 2/3 of the Ti)", "energy_meV_per_magnetic_atom": 12.5}]}, "ground_state": {"method": "r²SCAN", "program": "dft", "energy_above_hull_meV_per_atom": 17}, "notes_on_the_results": {"notes": ["By their coarse meshes of k-points, the list's energies can be several meV off.", "The magnetic order is undecided, since the lowest states are too close to rank with confidence. One of them has a net moment of 11.8 μB per formula unit, and the values are for another. Spins are parallel out to 2.60 Å, and opposed in all of the Ti2–Ti2 pairs at 2.62 Å and in none of the Ti5–Ti5 pairs at 2.62 Å. That leaves out the Ti atoms with smaller moments.", "This is the lowest state found from 40 collinear starts. The list's distances and energies, per magnetic atom, are from rougher runs with fewer k-points, on the structure relaxed from parallel spins. The order that ends lowest has none of Ti3–Ti3 at 2.44 Å, none of Ti1–Ti1 at 2.56 Å, half of Ti2–Ti2 at 2.63 Å, all of Ti3–Ti4 at 2.64 Å and half of Ti2–Ti4 at 3.21 Å opposed. With the two compared states relaxed and with the full k-points, this state lies 0.4 meV per magnetic atom below parallel spins. The list leaves out further states, from +13.9 up. The atoms that count as magnetic here are 3/4 of the Ti.", "In its magnetic order, a distortion shifts atoms by up to 0.03 Å, which is averaged out in the structure that is given."]}}